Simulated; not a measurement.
{"title": "Si(SiH₃)₄(g) → Si(SiH₃)₃* + SiH₃*, at two bonded surface atoms (bare Ge and bare Ge) on otherwise H-covered Ge(110)", "sort": "dissociative adsorption", "process": "epitaxy on Ge from the vapour, or its doping, pretreatment or contamination", "equation": "Si(SiH₃)₄(g) → Si(SiH₃)₃* + SiH₃*", "surface": "H-covered Ge(110): unreconstructed. Each dangling bond bears H, except at the reacting site. The site is two bonded surface atoms (Ge and Ge), which are bare. What it costs to uncover a site isn't counted. In the equation, * marks a group on the surface.", "molecules": ["neopentasilane"], "series": [{"series": "dissociative adsorption, as the reaction changes (crystal: Ge; face: (110); cover of the other sites: H; at two bonded surface atoms (bare Ge and bare Ge))", "what_changes": "the reaction", "here": "Si(SiH₃)₄(g) → Si(SiH₃)₃* + SiH₃*"}, {"series": "dissociative adsorption, as the crystal changes (reaction: Si(SiH₃)₄(g) → Si(SiH₃)₃* + SiH₃*; face: (110); cover of the other sites: H; site: two bonded surface atoms)", "what_changes": "the crystal", "here": "Ge, at two bonded surface atoms (bare Ge and bare Ge)"}, {"series": "dissociative adsorption, as the face changes (reaction: Si(SiH₃)₄(g) → Si(SiH₃)₃* + SiH₃*; crystal: Ge; cover of the other sites: H)", "what_changes": "the face", "here": "(110), at two bonded surface atoms (bare Ge and bare Ge)"}], "method": {"slab": "The slab has 5 atomic layers, and was built at the bulk's r²SCAN+rVV10 lattice constants. Its lowest layer is held, as is the underside's ending of H. The top's reconstruction and cover were chosen, and weren't tested against others. For this record DFT relaxed all but the 24 held atoms of the slab's 82 (Ge₆₀H₂₂), in a periodic cell of 12.00 by 11.31 Å at 90° (1.36 nm²) that is 30 Å high.", "dft": "Plane-wave PAW DFT in our DFT code, with a cutoff of 510 eV (around which the plane waves fade out), a 2×2 mesh of k-points shifted from Γ by 0.5 and 0.5 of a step, Gaussian smearing of 0.02 eV and a dipole correction. Each gas is one molecule in a box, at the same cutoff. Structures were converged on r²SCAN+rVV10's own forces, to 0.03 eV/Å unless a doubt says otherwise, by our optimiser, in which a learned potential only chooses the next point. Each energy is then a single point with a search for lower electronic states, magnetic ones included. The values in HSE06-D3(BJ), rev-vdW-DF2 and RPBE are such single points on r²SCAN+rVV10's structures, and not those methods' own minima or saddles. RPBE has no dispersion term, so can put a state that dispersion binds, as it does a large adsorbed molecule, far too high.", "search": "Paths were searched with the potential PET-MAD (PET-MAD-S 1.6, learned from r²SCAN without spin), with D3(BJ) added. From 2 choices of reacting atoms it relaxed 112 poses with the bonds half made, tried to climb from 17 of them to saddles, and drove the bonds from 10 other starts, and found 9 paths, repeats included. One of the lowest paths was then tried in DFT. Each saddle has a negative curvature in DFT, and was followed down on both sides. A lower path, or another reaction altogether, may exist. Any barrier between the gas and the path's start wasn't searched for in DFT.", "clusters": "A value “on a cluster” is the slab's in HSE06-D3(BJ), plus the named method's less HSE06-D3(BJ)'s on H24Ge6Si5, which is cut from each structure around the reacting atoms, with H on its 10 cut bonds. A gas is its own cluster. Those runs are our DFT code's, all-electron and scalar-relativistic, with the functionals in x2c-TZVPPall with added diffuse functions, and with no counterpoise correction. Whatever the cluster leaves out, such as most of a molecule's binding by dispersion, stays the hybrid's. As a test of the cut, the change from r²SCAN+rVV10 to HSE06-D3(BJ) in the barrier differs by 0.04 eV between cluster and slab, or 4% of that value.", "zero_point_terms": "They are harmonic, from the vibrations of 14 atoms at and around the reacting bonds, with all the others held. Each is for r²SCAN+rVV10's own states, and needn't suit a method whose value is between others. None is given for a value whose free molecule isn't wholly among those atoms.", "warnings": "The optimiser's points go through the program's interface for dynamics, which can warn of a trajectory's energy whenever the search jumps to an unrelated structure. A real change of electronic state at a given structure shows against its single point, and is then listed as a doubt."}, "known_errors": ["This sort of step missed our check against measurements. Against 3 measured activation energies of hydrides' and HCl's sticking on Si(001) and Ge(001), with zero-point terms added and the lowest of our mechanisms for each, r²SCAN+rVV10 was off by 0.33 eV on average (98% of their mean size), and too low in each. On the same structures the error was 0.26 eV (77%) in HSE06-D3(BJ), 0.21 eV (62%) in rev-vdW-DF2, 0.19 eV (57%) in RPBE. An apparent activation energy of sticking is only a rough measure of the saddle's energy from the gas.", "In 94 random steps of this kind, a second search with two to four times the tries found a path more than 0.1 eV lower, or one with no barrier, in 6, where barriers averaged 1.0 eV. Six slower ones hadn't ended, and neither search can find a mechanism that wasn't among its routes.", "On our structures, mostly of non-metals, VASP's single points repeated 133 of r²SCAN+rVV10's barriers to 0.008 eV on average (1% of their mean size), and 159 reaction energies to 0.012 eV (1%). A finer k-mesh moved such values by under 0.01 eV on average (under 1%), and by 0.17 eV at most.", "Energies are electronic ones, extrapolated to no smearing, with no zero-point, thermal or entropy terms and no spin–orbit coupling. They hold for this slab and coverage, and the slab's size wasn't varied for this case."], "reacting_bonds": {"site_and_mechanism": "Si(SiH₃)₃ goes to a surface Ge atom and SiH₃ to the other", "bonds_to_form": ["Si83–Ge8", "Si84–Ge4"], "bonds_to_break": ["Si83–Si84"]}, "outcome": "One saddle was found on the path.", "values": [{"quantity": "barrier", "definition": "The energy of the saddle less that of the path's start.", "eV": {"r²SCAN+rVV10": 0.94, "HSE06-D3(BJ)": 0.98, "rev-vdW-DF2": 1.04, "RPBE": 1.28, "ωB97M-V on a cluster": 1.24}, "agreement": "The slab's 3 methods with dispersion span 0.10 eV, or 11% of r²SCAN+rVV10's value.", "zero_point_term_to_add_eV": {"r²SCAN+rVV10": -0.05}}, {"quantity": "saddle's energy from the gas", "definition": "The energy of the saddle less that of the reactants apart. It's negative where the saddle lies below the gas's level.", "eV": {"r²SCAN+rVV10": 0.38, "HSE06-D3(BJ)": 0.13, "rev-vdW-DF2": 0.53, "RPBE": 1.71, "ωB97M-V on a cluster": 0.49}, "agreement": "The slab's 3 methods with dispersion agree on the sign, and span 0.40 eV, or 105% of r²SCAN+rVV10's value. RPBE, without dispersion, has the same sign as r²SCAN+rVV10."}, {"quantity": "reverse barrier", "definition": "The energy of the saddle less that of the path's end.", "eV": {"r²SCAN+rVV10": 2.19, "HSE06-D3(BJ)": 2.34, "rev-vdW-DF2": 1.95, "RPBE": 1.7, "ωB97M-V on a cluster": 2.64}, "agreement": "The slab's 3 methods with dispersion span 0.39 eV, or 18% of r²SCAN+rVV10's value.", "zero_point_term_to_add_eV": {"r²SCAN+rVV10": -0.09}}, {"quantity": "largest rise", "definition": "Each method's own largest rise from one state to a later one, between the reactants and the products, among the states that it calculated. In r²SCAN+rVV10 it's from the path's start to the saddle.", "eV": {"r²SCAN+rVV10": 0.94, "HSE06-D3(BJ)": 0.98, "rev-vdW-DF2": 1.04, "RPBE": 1.71, "ωB97M-V on a cluster": 1.24}, "agreement": "The slab's 3 methods with dispersion span 0.10 eV, or 11% of r²SCAN+rVV10's value.", "zero_point_term_to_add_eV": {"r²SCAN+rVV10": -0.05}}, {"quantity": "adsorption energy", "definition": "The energy of the path's start less that of the reactants apart. It's negative where the gas binds, before it reacts. Only places near the reacting sites were searched.", "eV": {"r²SCAN+rVV10": -0.57, "HSE06-D3(BJ)": -0.86, "rev-vdW-DF2": -0.51, "RPBE": 0.44, "ωB97M-V on a cluster": -0.75}, "agreement": "The slab's 3 methods with dispersion agree on the sign, and span 0.35 eV, or 61% of r²SCAN+rVV10's value. RPBE, without dispersion, has the opposite sign to r²SCAN+rVV10."}, {"quantity": "reaction energy", "definition": "The energy of the path's end less that of the reactants apart. It's negative where the step releases energy. The product is the minimum in which this path ends, and may not be the lowest.", "eV": {"r²SCAN+rVV10": -1.82, "HSE06-D3(BJ)": -2.21, "rev-vdW-DF2": -1.42, "RPBE": 0.01, "ωB97M-V on a cluster": -2.14}, "agreement": "The slab's 3 methods with dispersion agree on the sign, and span 0.79 eV, or 43% of r²SCAN+rVV10's value."}, {"quantity": "reaction energy to the lowest product found", "definition": "The same equation's energy, to the lowest product of a separate search over sites and conformers, which a learned potential proposed and DFT relaxed. No path to that product was calculated. This case's series take this value. Its route or site, before it relaxed: Si(SiH₃)₃ goes to a surface Ge atom and SiH₃ to the other. In it Ge4 is bonded to Si84, Ge7, Ge16 and Ge8; Ge8 is bonded to Si83, Ge5, Ge4 and Ge20; Si83 is bonded to Si88, Si96, Si92 and Ge8; Si84 is bonded to H87, H85, H86 and Ge4.", "eV": {"r²SCAN+rVV10": -1.98, "HSE06-D3(BJ)": -2.38, "rev-vdW-DF2": -1.59, "RPBE": -0.17}, "agreement": "The slab's 3 methods with dispersion agree on the sign, and span 0.79 eV, or 40% of r²SCAN+rVV10's value. RPBE, without dispersion, has the same sign as r²SCAN+rVV10."}], "rate_constants": {"about": "log₁₀ of rates in s⁻¹ over one saddle at one site, by harmonic transition-state theory. Each takes its method's energies, and r²SCAN+rVV10's quantum vibrations of the atoms that the zero-point terms cover, with those under 50 cm⁻¹ raised to that. The spread is that of the methods with dispersion. It isn't the whole error, since tunnelling, other paths, anharmonic motion and the other atoms' entropy are left out. None is given where a barrier is too low for the theory, or from a molecule that the method binds by under 3kT. They haven't been checked against measurements, and aren't rates of growth or etching.", "tables": [{"of": "From the path's start over the saddle. The molecule can desorb instead, so this doesn't rank gases by how readily they react.", "rates": [{"celsius": 300, "log10_per_second": {"r²SCAN+rVV10": 4.6, "HSE06-D3(BJ)": 4.3, "rev-vdW-DF2": 3.8, "RPBE": null, "ωB97M-V on a cluster": 2.0}, "spread_in_decades": 2.6}, {"celsius": 400, "log10_per_second": {"r²SCAN+rVV10": 5.8, "HSE06-D3(BJ)": 5.5, "rev-vdW-DF2": 5.1, "RPBE": null, "ωB97M-V on a cluster": 3.6}, "spread_in_decades": 2.2}, {"celsius": 500, "log10_per_second": {"r²SCAN+rVV10": 6.7, "HSE06-D3(BJ)": 6.4, "rev-vdW-DF2": 6.1, "RPBE": null, "ωB97M-V on a cluster": 4.8}, "spread_in_decades": 1.9}]}, {"of": "Backwards from the path's end over the saddle.", "rates": [{"celsius": 300, "log10_per_second": {"r²SCAN+rVV10": -5.5, "HSE06-D3(BJ)": -6.7, "rev-vdW-DF2": -3.3, "RPBE": -1.1, "ωB97M-V on a cluster": -9.3}, "spread_in_decades": 6.0}, {"celsius": 400, "log10_per_second": {"r²SCAN+rVV10": -2.7, "HSE06-D3(BJ)": -3.7, "rev-vdW-DF2": -0.8, "RPBE": 1.0, "ωB97M-V on a cluster": -6.0}, "spread_in_decades": 5.2}, {"celsius": 500, "log10_per_second": {"r²SCAN+rVV10": -0.6, "HSE06-D3(BJ)": -1.5, "rev-vdW-DF2": 1.0, "RPBE": 2.6, "ωB97M-V on a cluster": -3.5}, "spread_in_decades": 4.5}]}]}, "notes": ["HSE06-D3(BJ)'s values, and those on a cluster that build on them, are less sure, since the program warned of the path's start (dispersion reference change)."], "states": {"about": "All of these are r²SCAN+rVV10's, unless a key names another method. An atom's number is its place in the cell, and a bonded neighbour is any atom within about 1.3 times the sum of the covalent radii, which at a saddle can be a mere contact. Energies count from the surface before the step, with any arriving gas far away. An imaginary wavenumber is from DFT's curvature along a direction that the optimiser's model gave, so its size is a lower limit. Stiff vibrations are the harmonic ones above 1300 cm⁻¹, of the atoms around the reacting bonds alone. Bader's charges are left out where their basins were doubtful, and on a slab with covalent bonds between like atoms, where their signs can mislead. Löwdin's are on another scale, and are too positive by the electrons that their orbitals miss, as their mean shows. A slab's gap and edges are those of the whole thin slab at its k-points, surface states and underside included, so they aren't the material's own. Those points omit Γ, so they can overstate even the slab's gap, and serve only to compare states. Where a molecule has no bound empty level, its LUMO is a state of its box. The dipole is the whole cell's, and is positive where its positive end is on top.", "in_order": [{"state": "the surface before the step", "is": "a minimum", "bonded_neighbours_Å": {"Ge4": "Ge8 2.43, Ge7 2.43, Ge16 2.43", "Ge8": "Ge4 2.43, Ge5 2.50, Ge20 2.57"}, "loewdin_charges_e": {"Ge4": 0.18, "Ge8": -0.08, "mean of all atoms": 0.03}, "gap_eV": {"r²SCAN+rVV10": 0.98, "HSE06-D3(BJ)": 1.33}, "band_edges_from_the_vacuum_eV": {"r²SCAN+rVV10": {"highest_filled": -5.0, "lowest_empty": -4.02}, "HSE06-D3(BJ)": {"highest_filled": -5.14, "lowest_empty": -3.81}}, "dipole_e_Å": -0.06}, {"state": "the arriving gas", "is": "a molecule of Si₅H₁₂", "lengths_Å": {"Si83–Si84": 2.34}, "stiff_vibrations_per_cm": [2206, 2215, 2215], "bonded_neighbours_Å": {"Si83": "Si92 2.34, Si96 2.34, Si88 2.34, Si84 2.34", "Si84": "H86 1.49, H87 1.49, H85 1.49, Si83 2.34"}, "loewdin_charges_e": {"Si83": -0.07, "Si84": 0.41, "mean of all atoms": 0.05}, "homo_lumo_gap_eV": {"r²SCAN+rVV10": 6.25, "HSE06-D3(BJ)": 6.84}}, {"state": "the path's start", "is": "a minimum", "energy_eV": -0.57, "lengths_Å": {"Si83–Ge8": 3.96, "Si84–Ge4": 3.31, "Si83–Si84": 2.33}, "stiff_vibrations_per_cm": [1882, 2202, 2219], "bonded_neighbours_Å": {"Ge4": "Ge16 2.45, Ge7 2.45, Ge8 2.45", "Ge8": "Ge4 2.45, Ge5 2.50, Ge20 2.53", "Si83": "Si84 2.33, Si96 2.34, Si92 2.35, Si88 2.35", "Si84": "H87 1.49, H86 1.49, H85 1.53, Si83 2.33"}, "loewdin_charges_e": {"Ge4": 0.2, "Ge8": -0.15, "Si83": -0.08, "Si84": 0.46, "mean of all atoms": 0.03}, "gap_eV": {"r²SCAN+rVV10": 1.28, "HSE06-D3(BJ)": 1.65}, "dipole_e_Å": 0.14}, {"state": "the saddle", "is": "a saddle", "energy_eV": 0.38, "lengths_Å": {"Si83–Ge8": 2.76, "Si84–Ge4": 2.47, "Si83–Si84": 2.6}, "angles_deg": {"Si84–Si83–Ge8": 81, "Si83–Si84–Ge4": 92}, "imaginary_wavenumber_per_cm": 372, "stiff_vibrations_per_cm": [1635, 2192, 2220], "bonded_neighbours_Å": {"Ge4": "Ge7 2.44, Ge16 2.44, Ge8 2.44, Si84 2.47", "Ge8": "Ge4 2.44, Ge5 2.47, Ge20 2.52, Si83 2.76", "Si83": "Si96 2.34, Si88 2.35, Si92 2.39, Si84 2.60, Ge8 2.76", "Si84": "H86 1.48, H87 1.48, H85 1.60, Ge4 2.47, Si83 2.60"}, "loewdin_charges_e": {"Ge4": 0.12, "Ge8": -0.04, "Si83": -0.02, "Si84": 0.3, "mean of all atoms": 0.03}, "gap_eV": {"r²SCAN+rVV10": 1.14, "HSE06-D3(BJ)": 1.5}, "dipole_e_Å": -0.17}, {"state": "the path's end", "is": "a minimum", "energy_eV": -1.82, "lengths_Å": {"Si83–Ge8": 2.45, "Si84–Ge4": 2.39, "Si83–Si84": 4.49}, "stiff_vibrations_per_cm": [2209, 2225, 2258], "bonded_neighbours_Å": {"Ge4": "Si84 2.39, Ge7 2.44, Ge16 2.46, Ge8 2.46", "Ge8": "Si83 2.45, Ge5 2.46, Ge4 2.46, Ge20 2.48", "Si83": "Si96 2.35, Si88 2.35, Si92 2.36, Ge8 2.45", "Si84": "H85 1.48, H87 1.48, H86 1.48, Ge4 2.39"}, "loewdin_charges_e": {"Ge4": -0.03, "Ge8": 0.02, "Si83": -0.05, "Si84": 0.42, "mean of all atoms": 0.03}, "gap_eV": {"r²SCAN+rVV10": 2.05, "HSE06-D3(BJ)": 2.42}, "dipole_e_Å": -0.11}]}, "structures": {"about": "Positions in Å of the reacting groups and the atoms that hold them, with the vacuum along +z. The slab is periodic in its plane, so two bonded atoms may be printed a cell apart. The minima and saddles are r²SCAN+rVV10's.", "the path's start": "Ge4 2.19 4.56 14.90; Ge5 5.90 4.31 15.18; Ge7 0.00 5.63 15.16; Ge8 4.07 5.95 15.62; Ge16 2.02 2.81 13.20; Ge20 3.98 7.01 13.32; Si83 3.18 4.60 19.23; Si84 1.89 3.19 17.90; H85 2.24 3.25 16.41; H86 2.06 1.76 18.27; H87 0.45 3.56 17.98; Si88 2.69 6.88 19.03; H89 2.14 7.35 20.33; H90 3.92 7.66 18.73; H91 1.67 7.13 17.98; Si92 2.43 3.95 21.36; H93 3.06 4.82 22.38; H94 0.96 4.08 21.45; H95 2.80 2.54 21.64; Si96 5.49 4.18 19.26; H97 5.95 4.46 20.65; H98 5.78 2.77 18.94; H99 6.22 5.08 18.33", "the saddle": "Ge4 2.00 4.32 15.06; Ge5 5.95 4.28 15.21; Ge7 -0.04 5.64 15.19; Ge8 3.96 5.72 15.47; Ge16 1.98 2.78 13.17; Ge20 4.05 7.05 13.33; Si83 3.39 5.61 18.17; Si84 2.03 3.53 17.40; H85 1.54 2.65 16.16; H86 2.94 2.51 17.96; H87 0.71 3.59 18.09; Si88 3.38 7.91 18.67; H89 4.02 8.08 20.00; H90 4.12 8.73 17.68; H91 1.99 8.42 18.77; Si92 2.12 5.13 20.14; H93 2.73 5.86 21.29; H94 0.72 5.58 19.98; H95 2.11 3.68 20.48; Si96 5.45 4.87 19.01; H97 5.57 5.38 20.40; H98 5.52 3.39 19.03; H99 6.60 5.39 18.22", "the path's end": "Ge4 2.00 4.26 15.26; Ge5 5.98 4.27 15.21; Ge7 0.00 5.65 15.20; Ge8 3.99 5.70 15.37; Ge16 2.01 2.84 13.25; Ge20 3.99 7.08 13.31; Si83 4.16 6.67 17.62; Si84 1.93 2.80 17.16; H85 1.99 1.40 16.71; H86 3.12 3.05 18.01; H87 0.69 2.99 17.95; Si88 3.65 8.82 18.44; H89 4.39 8.84 19.73; H90 4.10 9.99 17.65; H91 2.21 8.97 18.75; Si92 2.80 5.64 19.25; H93 2.59 6.68 20.30; H94 1.46 5.27 18.72; H95 3.43 4.46 19.89; Si96 6.24 6.38 18.68; H97 5.93 6.35 20.14; H98 6.91 5.10 18.33; H99 7.17 7.50 18.43"}, "run_times": ["relaxations with the learned potential PET-MAD and D3(BJ) (82 atoms): 18 s on 8 vCPUs (Intel Xeon).", "search for the step's paths with the learned potential PET-MAD and D3(BJ) (99 atoms): 1,799 s on 16 vCPUs (AMD EPYC).", "r²SCAN+rVV10 relaxation in our DFT code, with the learned potential PET-MAD choosing the steps, 7 runs (82 to 99 atoms): 89 to 237 s each on 16 vCPUs (AMD EPYC, Intel Xeon).", "r²SCAN+rVV10 single point in our DFT code, with a search for lower electronic states, 10 runs (82 to 99 atoms): 123 to 362 s each on 16 vCPUs (AMD EPYC, AMD EPYC 9755, Intel Xeon).", "r²SCAN+rVV10 relaxation of a molecule in our DFT code, with the learned potential PET-MAD choosing the steps (17 atoms): 81 s on 8 vCPUs (Intel Xeon).", "r²SCAN+rVV10 single point of a molecule in our DFT code, with a search for lower electronic states (17 atoms): 62 s on 8 vCPUs (Intel Xeon).", "r²SCAN+rVV10 search for saddles and their ends in our DFT code, with the learned potential PET-MAD choosing the steps (99 atoms): 1,106 s on 16 vCPUs (AMD EPYC).", "search for the lowest product with the learned potential PET-MAD and D3(BJ) (99 atoms): 227 s on 16 vCPUs (Intel Xeon).", "rev-vdW-DF2 single point in our DFT code, with a search for lower electronic states, 2 runs (82 to 99 atoms): 122 to 162 s each on 16 vCPUs (AMD EPYC, Intel Xeon).", "RPBE single point in our DFT code, with a search for lower electronic states, 2 runs (82 to 99 atoms): 75 to 255 s each on 16 vCPUs (AMD EPYC, Intel Xeon).", "HSE06-D3(BJ) single point in our DFT code, with a search for lower electronic states (99 atoms): 26 s on one H100.", "ωB97M-V single point in our DFT code, with a search for lower electronic states (99 atoms): 76 s on one H100.", "rev-vdW-DF2 single point of a molecule in our DFT code, with a search for lower electronic states (17 atoms): 40 s on 8 vCPUs (Intel Xeon).", "RPBE single point of a molecule in our DFT code, with a search for lower electronic states (17 atoms): 18 s on 8 vCPUs (Intel Xeon).", "HSE06-D3(BJ) single point of a molecule in our DFT code, with a search for lower electronic states (17 atoms): 49 s on 8 vCPUs (Intel Xeon).", "HSE06-D3(BJ) single point in our DFT code, with a search for lower electronic states (82 atoms): 1,764 s on 16 vCPUs (AMD EPYC 9755).", "rev-vdW-DF2 single points on 3 structures in our DFT code, with a search for lower electronic states (99 atoms): 323 s on 16 vCPUs (AMD EPYC).", "RPBE single points on 3 structures in our DFT code, with a search for lower electronic states (99 atoms): 326 s on 16 vCPUs (Intel Xeon).", "HSE06-D3(BJ) single points on 3 structures in our DFT code, with a search for lower electronic states (99 atoms): 2,661 s on 16 vCPUs (AMD EPYC).", "r²SCAN+rVV10 force constants by finite differences in our DFT code, 4 runs (82 to 99 atoms): 1,034 to 2,538 s each on 16 vCPUs (AMD EPYC, AMD EPYC 9755, Intel Xeon).", "r²SCAN+rVV10 force constants by finite differences in our DFT code (17 atoms): 520 s on 8 vCPUs (Intel Xeon).", "single points of a molecule or a capped cluster in HSE06-D3(BJ), ωB97M-V, r²SCAN+rVV10, in a triple-zeta basis, in our DFT code, 5 runs (17 to 35 atoms): 15 to 76 s each on 8 vCPUs (AMD EPYC, AMD EPYC 9755, Intel Xeon)."]}